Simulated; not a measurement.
{"formula": "SrBiSe2F", "space_group": "P4/nmm", "property": "effective masses", "method": {"name": "r²SCAN+rVV10 without spin–orbit coupling or phonons, as the bare bands' conductivity masses, averaged over each edge's carriers at 300 K", "program": "The DFT code and BoltzTraP2 26.3.1", "known_error": "In our tests on two lead chalcogenides, of whose gaps spin–orbit coupling takes much, masses without it were about four times the measured ones or more."}, "notes": ["A carrier's mass is the harmonic mean over directions.", "The distance to the next band is the least at one k-point, among the states within 0.1 eV of the edge.", "Coordinates of k are in the reciprocal axes of the conventional cell.", "The remaining notes are on the crystal's structure and ground state.", "The ground state's two gaps alone don't show whether spin–orbit coupling has inverted the bands.", "Without spin–orbit coupling, the gap in r²SCAN+rVV10 of a compound of Pb, Bi or Po can be far wider than the real one, as it is in PbTe and Bi₂Te₃.", "With spin–orbit coupling a gap in r²SCAN+rVV10 is usually too narrow, unless the bands are inverted, so it needn't be nearer the real one than the gap without."], "caution": "Some of these results are doubtful; see the notes after them.", "structure": {"origin_choice": 2, "cell": {"a": 4.143, "c": 14.498}, "sites": [["Sr", "2c", 0.25, 0.25, 0.0959], ["Bi", "2c", 0.25, 0.25, 0.6334], ["Se", "2c", 0.25, 0.25, 0.396], ["Se", "2c", 0.25, 0.25, 0.8141], ["F", "2a", 0.75, 0.25, 0]], "relaxed_in": "r²SCAN+rVV10", "starting_structure": "a calculated one, made by putting other elements into a structure from the Materials Project or the Crystallography Open Database and relaxing it with the learned potential PET-OMat"}, "values": {"electron_mass_mₑ": 0.18, "electron_masses_by_direction_mₑ": {"in the ab plane": 0.12, "along c": 14}, "electron_density_of_states_mass_mₑ": 0.97, "effective_density_of_conduction_states_at_300_K_per_cm3": 2.4e+19, "conduction_bottom_at": "near k = (0.47, 0, 0.02)", "distance_to_the_next_conduction_band_eV": 0.0, "hole_mass_mₑ": 0.25, "hole_masses_by_direction_mₑ": {"in the ab plane": 0.17, "along c": 37}, "hole_density_of_states_mass_mₑ": 1.4, "effective_density_of_valence_states_at_300_K_per_cm3": 3.9e+19, "valence_top_at": "near k = (0.47, 0, 0.02)", "distance_to_the_next_valence_band_eV": 0.0}, "ground_state": {"method": "r²SCAN+rVV10", "program": "dft", "energy_above_hull_meV_per_atom": 7, "magnetic_order": "none"}, "notes_on_the_results": {"notes": ["Spin–orbit coupling, which is left out, takes much of HSE06's gap, so the real masses may be far from these, and even several times lighter.", "Spin–orbit coupling may invert these bands, which would make these masses false."]}, "run_times": {"this_property": ["r²SCAN+rVV10 single point with band energies, 2 runs (10 atoms, 128 k-points): 12 s (bands at 2 k-points) and 17 s (bands at 30 k-points) on 4 vCPUs (AMD EPYC).", "r²SCAN+rVV10 single point with band energies, 5 runs (10 atoms, 128 k-points): from 10 s (bands at 249 k-points) to 17 s (bands at 320 k-points) on 16 vCPUs (AMD EPYC), summing to 64 s.", "BoltzTraP2, band interpolation and Boltzmann transport (10 atoms, 8 bands, 607 irreducible k-points): 12 s on 4 vCPUs (AMD EPYC).", "Together these used 20 vCPU-minutes."]}}